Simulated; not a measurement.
{"formula": "LiY2AgSe4", "space_group": "P2/m", "property": "effective masses", "method": {"name": "r²SCAN without spin–orbit coupling or phonons, as the bare bands' conductivity masses, averaged over each edge's carriers at 300 K", "program": "The DFT code and BoltzTraP2 26.3.1", "known_error": "In our tests against HSE06 with spin–orbit coupling, r²SCAN's mean masses were 8% off for the electrons of 12 semiconductors and 13% off for the holes of nine, which were mostly too light."}, "notes": ["A carrier's mass is the harmonic mean over directions.", "The distance to the next band is the least at one k-point, among the states within 0.1 eV of the edge.", "Coordinates of k are in the reciprocal axes of the conventional cell.", "The remaining notes are on the crystal's structure and ground state.", "r²SCAN puts Cu's and Ag's filled d levels too high, so such a compound's gap is typically 0.6 to 1.1 eV too narrow, and can close."], "structure": {"cell": {"a": 6.941, "b": 4.108, "c": 7.112, "beta": 110.13}, "sites": [["Li", "1a", 0, 0, 0], ["Ag", "1f", 0, 0.5, 0.5], ["Y", "1e", 0.5, 0.5, 0], ["Y", "1g", 0.5, 0, 0.5], ["Se", "2m", 0.2527, 0, 0.7531], ["Se", "2n", 0.2528, 0.5, 0.2477]], "relaxed_in": "r²SCAN", "starting_structure": "a calculated one from the Alexandria database"}, "values": {"electron_mass_mₑ": 0.66, "electron_masses_by_direction_mₑ": {"along b": 0.53, "at 8° from the normal to the ab plane": 0.67, "at 8° from a": 0.85}, "electron_density_of_states_mass_mₑ": 1.1, "effective_density_of_conduction_states_at_300_K_per_cm3": 3e+19, "conduction_bottom_at": "Γ", "distance_to_the_next_conduction_band_eV": 0.04, "hole_mass_mₑ": 0.63, "hole_masses_by_direction_mₑ": {"at 17° from a": 0.31, "along b": 1.0, "at 17° from the normal to the ab plane": 1.6}, "hole_density_of_states_mass_mₑ": 1.2, "effective_density_of_valence_states_at_300_K_per_cm3": 3.1e+19, "valence_top_at": "zone-boundary point k = (0, 0, 0.5)", "distance_to_the_next_valence_band_eV": 0.0}, "ground_state": {"method": "r²SCAN", "program": "dft", "energy_above_hull_meV_per_atom": 22, "magnetic_order": "none"}, "run_times": {"this_property": ["r²SCAN single point with band energies (8 atoms, 54 k-points, bands at 78 k-points): 22 s on 4 vCPUs (Intel Xeon).", "r²SCAN single point with band energies, 4 runs (8 atoms, 54 k-points): from 10 s (bands at 261 k-points) to 13 s (bands at 320 k-points) on 16 vCPUs (Intel Xeon), summing to 49 s.", "BoltzTraP2, band interpolation and Boltzmann transport (8 atoms, 4 bands, 590 irreducible k-points): 6 s on 4 vCPUs (AMD EPYC).", "Together these used 15 vCPU-minutes."]}}